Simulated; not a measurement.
{"formula": "Rb2ZrSi2O7", "space_group": "P2_1/m", "property": "band gap", "method": {"name": "HSE06, without phonons or spin–orbit coupling, but for the values that name the coupling", "program": "dft"}, "structure": {"cell": {"a": 7.225, "b": 5.653, "c": 9.051, "beta": 107.55}, "sites": [["Rb", "2e", 0.1861, 0.25, 0.0431], ["Rb", "2e", 0.3035, 0.25, 0.4697], ["Zr", "2e", 0.7712, 0.25, 0.2384], ["Si", "2e", 0.5684, 0.25, 0.8251], ["Si", "2e", 0.904, 0.25, 0.6666], ["O", "2e", 0.6886, 0.25, 0.6956], ["O", "2e", 0.7236, 0.25, 0.9961], ["O", "2e", 0.8497, 0.25, 0.4794], ["O", "4f", 0.0151, 0.0123, 0.7457], ["O", "4f", 0.4376, 0.0122, 0.7871]], "relaxed_in": "r²SCAN", "starting_structure": "a guess, made by putting other elements into another crystal's structure, and relaxing or resizing it with learned potentials"}, "values": {"band_gap_eV": 6.28, "gap_type": "direct", "valence_top_at": "Γ", "conduction_bottom_at": "Γ", "least_direct_gap_eV": 6.28, "band_gap_with_spin_orbit_eV": 6.27}, "ground_state": {"method": "r²SCAN", "program": "dft", "energy_above_hull_meV_per_atom": 0, "band_gap_eV": 5.15, "magnetic_order": "none"}, "notes_on_the_results": {"notes": ["The gap with spin–orbit coupling is HSE06's, less the 0.01 eV that the coupling takes from the gap in r²SCAN on this structure."], "on_the_method": {"known_error": "In our tests on 19 crystals other than halides to which it gave over 6 eV, HSE06 missed the measured gap, mostly an edge of absorption, by 0.65 eV on average, and was usually too narrow."}}, "run_times": {"this_property": ["HSE06 single point with band energies (24 atoms, 18 k-points, bands at 6 k-points): 21 s on 16 vCPUs (Intel Xeon).", "r²SCAN+SOC single point with band energies (24 atoms, 24 k-points, with a search for the band edges over many further k-points): 28 s on 16 vCPUs (Intel Xeon).", "Together these used 13 vCPU-minutes.", "Of these, the runs added for a study of the band edges with spin–orbit coupling (methods run: r²SCAN+SOC) used 7.5 vCPU-minutes.", "A calculation may also rest on runs that weren't added for it."]}}